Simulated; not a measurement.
{"material": "amorphous Zr₆₃Ta₂₀La₁₇ oxide", "family": "amorphous high-κ oxides", "design": {"base": "Zr", "second": "La", "second_percent": 17, "third": "Ta", "third_percent": 20, "fourth": null, "fourth_percent": 0, "nitrogen": 0}, "nominal_atomic_percent": {"La": 5.64, "O": 66.83, "Ta": 6.63, "Zr": 20.9}, "method": "One cell of this glass, which learned potentials quenched from the melt and DFT then relaxed. One cell's values scatter about the glass's. Springs kept the hot anions from pairing. So fast a quench leaves more disorder than a real glass has, and the composition may really crystallise or unmix. VASP then calculated the cells in r²SCAN+rVV10 at one k-point, without spin. A learned potential proposes how the ions follow a strain or a field, and directions in which it slides are pinned. That can leave one cell's modulus a fifth too high. The moduli are Voigt's averages, an upper bound. Neighbours are counted within 1.32 times the cation's usual distance to its three nearest anions, and their means are over the cations. The mean bond length averages each kind of bond's median. The formation energy is from the elements' crystals and molecules, with no correction. The electrons' responses are plain r²SCAN's. The spectrum is of independent electrons on a finer mesh, with the empty bands raised by HSE06's shift. Tauc's line is fitted where α is 30,000 to 200,000 per cm, and no gap is given where it ends well below the cells' lowest transitions. The index is at 633 nm, from ε∞ in a finite field, with that spectrum's dispersion.", "check_against_measurements": {"summary": "Against measurements on dense films and bulk glasses of oxides and oxynitrides, this method's mean error, and its root-mean-square error in a change, were: density 1% low and 5% (45 cases); Young's modulus 18% low and 21% (29 cases); index 1% high and 3% (34 cases); dielectric constant κ 3% low and 37% (76 cases); Tauc gap 13% low and 23% (31 cases, and 1 with no value). Over amorphous materials of all sorts, they were 1% high and 2% for 50 bond lengths, and 1% high and 13% for 53 coordination numbers. No formation energy or thermal conductivity was compared.", "properties": {"density": {"bar": "met", "least_change_taken_as_resolved": "12%"}, "Young's modulus": {"bar": "missed, with an error in a change of 21% (23% among films), against a bar of 11% and 64% for predicting no change", "least_change_taken_as_resolved": "26%"}, "refractive index": {"bar": "missed, with an error in a change of 4.1% among films, against a bar of 3.5% and 19% for predicting no change", "least_change_taken_as_resolved": "7%"}, "dielectric constant κ": {"bar": "missed, with an error in a change of 37% (45% among films), against a bar of 15% and 90% for predicting no change", "least_change_taken_as_resolved": "57%"}, "Tauc gap": {"bar": "missed, with an error in a change of 23%, against a bar of 9% and 39% for predicting no change", "least_change_taken_as_resolved": "26%"}, "mean bond length": {"bar": "missed, with an error in a change of 2.7% among films, against a bar of 2% and 22% for predicting no change", "least_change_taken_as_resolved": "4%"}, "mean coordination number": {"bar": "missed, with an error in a change of 13% (15% among films), against a bar of 10% and 69% for predicting no change", "least_change_taken_as_resolved": "17%"}}}, "known_limit": "In the comparison with measurements, five of nine films with much La or Zr had a calculated κ of 1.6 to 1.8 times the measured one, though two of LaLuO₃ had a third too little. So a rise in κ that comes from adding either may not be real.", "atoms_in_the_cell": {"La": 5, "O": 67, "Ta": 7, "Zr": 21}, "density_g_per_cm3": 6.207, "youngs_modulus_gpa": 129.195, "mean_coordination": 6.545, "mean_bond_length_angstrom": 2.166, "formation_energy_ev_per_atom": -3.545, "static_dielectric_constant": 19.717, "refractive_index": 2.144, "tauc_gap_ev": 5.015, "bulk_modulus_gpa": 117.142, "shear_modulus_gpa": 49.079, "electronic_dielectric_constant": 4.437, "hse06_gap_between_levels_at_gamma_ev": 4.872, "failures": [], "structure_from_the_learned_potential": {"cubic_cell_side_angstrom": 11.019, "positions_angstrom": {"La": [[2.88, 8.178, 5.482], [2.595, 7.429, 9.839], [8.335, 0.168, 1.071], [10.57, 7.387, 1.915], [5.722, 4.015, 1.526]], "O": [[6.952, 8.423, 9.122], [3.564, 4.55, 3.01], [5.346, 3.197, 8.046], [7.164, 1.854, 2.388], [10.093, 9.249, 5.656], [5.123, 0.797, 7.234], [4.055, 8.922, 8.732], [9.976, 3.893, 6.763], [4.519, 9.764, 6.097], [0.433, 7.436, 10.743], [7.687, 3.086, 6.097], [1.024, 10.449, 3.693], [0.988, 4.681, 5.757], [7.215, 10.808, 9.869], [1.692, 8.277, 2.064], [1.851, 10.067, 6.344], [3.348, 6.414, 6.905], [3.015, 2.754, 4.693], [6.616, 4.09, 3.637], [4.662, 0.328, 9.575], [1.134, 3.271, 1.166], [6.712, 2.629, 10.699], [10.887, 1.087, 5.595], [9.433, 3.042, 0.591], [7.459, 0.637, 7.464], [9.29, 3.219, 3.89], [9.701, 10.968, 7.797], [4.896, 4.376, 5.686], [1.614, 0.407, 0.552], [8.355, 5.505, 5.24], [6.725, 5.37, 8.944], [1.881, 2.588, 9.548], [2.582, 5.911, 0.8], [9.366, 9.476, 2.585], [8.346, 0.726, 4.934], [5.541, 6.615, 2.379], [3.749, 3.052, 0.76], [9.19, 6.677, 7.312], [6.42, 6.072, 6.653], [5.765, 1.619, 4.89], [5.399, 7.298, 10.79], [0.982, 5.181, 9.161], [2.961, 3.893, 7.16], [3.105, 0.768, 3.016], [0.858, 7.823, 8.007], [0.897, 2.46, 3.531], [10.181, 6.973, 4.335], [9.947, 1.121, 2.482], [6.359, 10.049, 3.873], [10.092, 0.597, 10.524], [3.626, 9.368, 0.39], [4.052, 8.785, 3.021], [7.535, 9.234, 6.633], [7.428, 5.128, 0.404], [10.58, 4.913, 2.635], [1.932, 6.425, 3.99], [9.62, 8.826, 8.797], [2.704, 1.306, 6.741], [10.911, 2.084, 8.282], [7.152, 7.616, 4.152], [6.47, 9.354, 1.195], [3.81, 5.233, 9.566], [1.471, 10.627, 8.859], [8.15, 2.835, 8.622], [9.269, 5.032, 9.304], [4.326, 6.595, 4.536], [8.792, 7.274, 10.799]], "Ta": [[5.94, 8.55, 2.816], [10.536, 2.974, 2.272], [8.284, 3.756, 10.346], [7.059, 6.781, 10.19], [0.772, 0.988, 9.948], [7.459, 2.384, 4.171], [8.125, 9.907, 8.353]], "Zr": [[3.518, 10.658, 7.776], [9.298, 1.815, 6.901], [2.464, 4.187, 10.661], [4.366, 2.464, 6.3], [10.342, 6.873, 9.231], [10.051, 10.65, 4.036], [3.264, 6.722, 2.511], [1.751, 0.964, 4.94], [0.179, 9.602, 7.413], [0.952, 3.771, 7.743], [2.929, 4.938, 5.122], [6.168, 5.787, 4.639], [5.298, 9.507, 10.316], [6.286, 10.757, 5.747], [6.232, 1.595, 8.906], [2.708, 2.709, 2.519], [8.113, 4.832, 7.277], [10.277, 4.974, 4.695], [2.468, 10.134, 1.892], [4.732, 5.217, 7.753], [8.722, 7.644, 5.579]]}}, "structure_relaxed_by_dft": {"cubic_cell_side_angstrom": 10.98, "positions_angstrom": {"La": [[2.864, 8.028, 5.793], [2.74, 7.332, 9.754], [8.364, 0.04, 1.067], [10.408, 7.332, 1.83], [5.286, 4.7, 1.034]], "O": [[6.906, 8.447, 9.113], [3.426, 4.523, 2.945], [5.377, 3.202, 8.006], [7.264, 1.532, 2.472], [10.043, 9.184, 5.618], [5.069, 0.828, 7.288], [4.058, 9.033, 8.779], [9.958, 3.851, 6.763], [4.469, 9.767, 6.137], [0.539, 7.274, 10.639], [7.659, 3.081, 6.057], [0.996, 10.419, 3.674], [0.993, 4.419, 5.626], [7.21, 10.808, 9.872], [1.588, 8.2, 2.065], [1.872, 10.102, 6.299], [3.54, 6.71, 7.497], [3.099, 2.638, 4.617], [6.491, 4.039, 3.363], [4.648, 0.417, 9.687], [1.117, 3.218, 1.071], [6.588, 2.812, 10.68], [10.873, 1.094, 5.586], [9.412, 2.964, 0.566], [7.393, 0.641, 7.483], [9.243, 3.199, 3.816], [9.651, 10.937, 7.745], [4.917, 4.357, 5.62], [1.67, 0.445, 0.578], [8.273, 5.443, 5.123], [6.725, 5.358, 8.908], [1.983, 2.523, 9.422], [2.791, 5.882, 0.814], [9.303, 9.401, 2.618], [8.329, 0.746, 4.989], [5.345, 6.632, 2.499], [3.714, 3.032, 0.69], [9.239, 6.592, 7.169], [6.44, 6.064, 6.583], [5.748, 1.632, 4.912], [5.517, 7.126, 10.819], [1.02, 5.063, 9.029], [3.024, 4.048, 7.058], [3.145, 0.679, 3.014], [0.924, 7.81, 7.854], [0.96, 2.421, 3.45], [10.054, 6.944, 4.235], [9.973, 1.071, 2.467], [6.285, 10.041, 3.91], [10.101, 0.438, 10.477], [3.639, 9.255, 0.47], [3.928, 8.779, 3.123], [7.5, 9.206, 6.614], [7.526, 5.23, 0.455], [10.568, 4.88, 2.583], [1.805, 6.377, 4.113], [9.606, 8.761, 8.681], [2.607, 1.456, 6.807], [10.864, 2.03, 8.316], [7.043, 7.587, 4.112], [6.408, 9.323, 1.229], [3.944, 5.045, 9.655], [1.464, 10.564, 8.839], [8.14, 2.84, 8.631], [9.189, 5.133, 9.311], [4.186, 6.501, 4.669], [8.867, 7.402, 10.79]], "Ta": [[5.826, 8.582, 2.865], [10.511, 2.913, 2.238], [8.232, 3.769, 10.357], [7.19, 6.795, 10.114], [0.778, 0.974, 9.91], [7.358, 2.437, 4.056], [8.093, 9.896, 8.325]], "Zr": [[3.453, 10.693, 7.79], [9.221, 1.81, 6.829], [2.343, 4.14, 10.56], [4.365, 2.482, 6.308], [10.404, 6.842, 9.113], [9.974, 10.634, 4.05], [3.076, 6.793, 2.612], [1.776, 0.934, 4.911], [0.159, 9.601, 7.326], [1.009, 3.601, 7.622], [2.895, 4.764, 4.945], [6.119, 5.69, 4.524], [5.276, 9.568, 10.338], [6.241, 10.762, 5.781], [6.197, 1.644, 8.963], [2.767, 2.59, 2.413], [8.1, 4.793, 7.228], [10.243, 4.964, 4.618], [2.413, 10.072, 1.925], [4.807, 5.229, 7.744], [8.626, 7.596, 5.523]]}}, "run_times": ["melt and quench on the learned potential PET-MAD-S 1.6 (with VASP's single points, to correct its pressure), 6 runs (96 to 100 atoms): 5,018 to 6,897 s each on 4 vCPUs (AMD EPYC).", "r²SCAN+rVV10 relaxation in VASP, 6 runs (96 to 100 atoms): 284 to 1,498 s each on 16 vCPUs (AMD EPYC, Intel Xeon).", "r²SCAN response to a field in VASP, 4 runs (96 to 100 atoms): 1,587 to 4,042 s each on 16 vCPUs (AMD EPYC, Intel Xeon).", "r²SCAN+rVV10 force constants in VASP, 4 runs (96 to 100 atoms): 604 to 1,046 s each on 16 vCPUs (AMD EPYC, Intel Xeon).", "r²SCAN+rVV10 elastic constants in VASP, 6 runs (96 to 100 atoms): 817 to 1,420 s each on 16 vCPUs (AMD EPYC, Intel Xeon).", "HSE06 levels in VASP, 4 runs (96 to 100 atoms): 390 to 499 s each on 16 vCPUs (AMD EPYC).", "r²SCAN optical spectrum in VASP, 4 runs (96 to 100 atoms): 930 to 1,309 s each on 16 vCPUs (AMD EPYC)."]}